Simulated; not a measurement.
{"formula": "TiTa5", "space_group": "P2_1/m", "property": "orbital make-up of the electronic states", "method": {"name": "r²SCAN, with Löwdin's projections of the states", "program": "our DFT code", "known_error": "In our tests on 61 crystals, our DFT code and VASP agreed within 0.05 eV on a centre and 1 point on a share nine times in ten, but another choice of orbitals often changes a share by 10 to 60% of itself, and typically moves a centre by 0.1 eV, or by 0.3 for an early metal's d and 0.7 for a metal's p."}, "notes": ["Our DFT code projects the states on free atoms' orbitals, made orthogonal by Löwdin's method, and our own script averages over energy, so counts and shares are approximate.", "A shell's centre is the mean energy of the middle 80% of its filled states, over all its element's atoms, and its marks are the means around their 10% and 90% points. Its count includes its share of the bonds, so a formally empty shell has one too.", "Energies are from the Fermi level, and states are counted down to −17 eV. A shell may have gaps between its marks, so its centre is a mean and needn't be a level. Weight in a distant band can pull a mark far out, and the centre too.", "Densities of states are of both spins, and are converged to about 5%, except beside narrow peaks and in dips. Those at the Fermi level are averaged over about 0.1 eV, so beside a steep edge they take in its tail.", "The rest of the states lies in shells that aren't named, such as most elements' outer s, or in no orbital, as between the atoms. Most metals' empty p shells aren't projected on, so their neighbours' counts and shares take in part of that weight.", "These states are calculated without spin–orbit coupling, which would split Ta 5d."], "caution": "The crystal's structure or ground state is in some doubt; see the notes after the results.", "structure": {"cell": {"a": 5.722, "b": 4.652, "c": 8.552, "beta": 109.57}, "sites": [["Ti", "2e", 0.1256, 0.25, 0.2525], ["Ta", "2e", 0.1177, 0.25, 0.585], ["Ta", "2e", 0.1294, 0.25, 0.9193], ["Ta", "2e", 0.6177, 0.25, 0.5816], ["Ta", "2e", 0.6252, 0.25, 0.249], ["Ta", "2e", 0.6318, 0.25, 0.9154]], "relaxed_in": "r²SCAN", "starting_structure": "a calculated one from the Alexandria database"}, "values": {"filled_shells": {"Ti 3d": {"electrons_per_atom": 2.8, "centre_eV": -1.28, "lower_mark_eV": -3.3, "upper_mark_eV": -0.2}, "Ta 5d": {"electrons_per_atom": 4.1, "centre_eV": -1.67, "lower_mark_eV": -3.6, "upper_mark_eV": -0.3}}, "states_at_the_fermi_level_per_eV_per_atom": 1.41, "mean_states_per_eV_per_atom_in_ranges_from_the_fermi_level": {"−1.5 to 0 eV": 1.6, "−0.3 to 0 eV": 1.64, "0 to 0.3 eV": 1.21, "0 to 1.5 eV": 0.71}, "shares_at_the_fermi_level_percent": {"Ta 5d": 64, "Ti 3d": 20, "the rest": 16}, "states_at_the_fermi_level_per_eV_per_atom_of_its_element": {"Ti 3d": 1.66, "Ta 5d": 1.08}}, "ground_state": {"method": "r²SCAN", "program": "our DFT code", "energy_above_hull_meV_per_atom": 44, "magnetic_order": "none", "kind_of_order_is_decided_in_this_method": false}, "notes_on_the_results": {"notes": ["Within 1.5 eV of the Fermi level the density of states, per eV and atom and averaged over about 0.1 eV, is highest (1.91) at −1.30 eV. It stays above half of that from −1.58 to +0.42 eV, which reaches beyond those 1.5 eV. Within 1.5 eV of the Fermi level it is lowest (0.27) at +1.40 eV.", "The remaining notes are on the crystal's structure and ground state.", "The magnetic order is undecided, since the lowest states are too close to rank with confidence."]}, "run_times": {"this_property": ["Our DFT code, r²SCAN single point with density of states (12 atoms, 280 k-points, 1,344-point k-mesh for the density of states): 35 s on 16 vCPUs (AMD EPYC)."]}}